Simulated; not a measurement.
{"formula": "Y4C7", "space_group": "P2_1/c", "property": "electric field gradients and quadrupole couplings", "method": {"name": "r²SCAN", "program": "dft", "known_error": "In our tests on 74 crystals, 83 quadrupole couplings of various elements lay typically 10% from the measured ones, and within 25% four times in five, though small ones can be far off."}, "notes": ["The gradients are for atoms at rest. Vzz is the tensor's principal value of largest size. A site's number counts its element's sites in the structure's order."], "caution": "Some of these results are doubtful; see the notes after them.", "structure": {"cell": {"a": 3.713, "b": 13.709, "c": 6.472, "beta": 104.62}, "sites": [["Y", "4e", 0.0544, 0.1632, 0.1604], ["Y", "4e", 0.3676, 0.0553, 0.7397], ["C", "2a", 0, 0, 0], ["C", "4e", 0.2665, 0.6048, 0.0495], ["C", "4e", 0.3803, 0.6964, 0.0472], ["C", "4e", 0.4676, 0.2162, 0.9239]], "relaxed_in": "r²SCAN", "starting_structure": "a calculated one from the Materials Project"}, "values": {"sites": {"Y1": {"Vzz_1e21_V_per_m2": -5.36, "asymmetry": 0.07}, "Y2": {"Vzz_1e21_V_per_m2": 4.38, "asymmetry": 0.56}, "C1": {"Vzz_1e21_V_per_m2": 0.92, "asymmetry": 0.1, "Vzz_axis": "at 70° to its shortest bond (to Y)"}, "C2": {"Vzz_1e21_V_per_m2": 1.91, "asymmetry": 0.83, "Vzz_axis": "at 86° to its shortest bond (to C)"}, "C3": {"Vzz_1e21_V_per_m2": -4.24, "asymmetry": 0.15, "Vzz_axis": "towards a neighbouring C"}, "C4": {"Vzz_1e21_V_per_m2": -1.41, "asymmetry": 0.21, "Vzz_axis": "at 14° to its shortest bond (to C)"}}}, "ground_state": {"method": "r²SCAN", "program": "dft", "energy_above_hull_meV_per_atom": 0, "magnetic_order": "none"}, "notes_on_the_results": {"notes": ["By Löwdin's projections, C2's p orbital along the axis of Vzz holds 1.07 electrons, and the two across it 1.17 each on average; C3's p orbital along the axis of Vzz holds 1.11 electrons, and the two across it 1.00 each on average; C4's p orbital along the axis of Vzz holds 1.16 electrons, and the two across it 1.12 each on average. These counts move charge from anions to cations, so they compare only between sites with like neighbours, and to about 0.03 electron. So small an imbalance says little about the gradient.", "At Y1 and Y2, a coarser mesh of k-points may change the gradient by up to a quarter, or by 0.04 × 10²¹ V/m² where it is small.", "Where the asymmetry is near 1, Vzz's sign and axis say little.", "The remaining notes are on the crystal's structure and ground state.", "The ground state's bands, in r²SCAN, touch or overlap only slightly, and that functional can close a real gap."]}, "run_times": {"this_property": ["r²SCAN single point with electric field gradients, 2 runs (22 atoms): 14 s (288 k-points) and 30 s (612 k-points) on 16 vCPUs (Intel Xeon).", "r²SCAN single point (22 atoms, 288 k-points): 13 s on 16 vCPUs (AMD EPYC).", "Together these used 15 vCPU-minutes."]}}